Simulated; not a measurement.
{"formula": "BaSr4Ca", "space_group": "C2/m", "property": "magnetic ground state among collinear orders", "method": {"name": "r²SCAN", "program": "dft", "known_error": "On metals with no moment on V to Ni or in an f shell in our tests, it told rightly whether a magnet has a net moment or is an antiferromagnet in 4 of 7, gave moments to 7 of 18 that have no magnetic order, and made weak magnets' moments several times too large. Its competing phases and elements may have used any of our builds. Put on one zero, their energies agreed within 0.13 meV per atom in nine of ten, but about one magnetic run in fifty ended in another state."}, "notes": ["The moments are spins alone, and a site's is that within a sphere whose radius is about 0.4 of its atom's shortest bond.", "A label such as Sr1 counts that element's sites, in the structure's order."], "caution": "Some of these results are doubtful; see the notes after them.", "values": {"magnetic_order": "antiferromagnetic", "kind_of_order_is_decided_in_this_method": true, "net_moment_μB_per_formula_unit": 0.0}, "structure": {"cell": {"a": 14.218, "b": 4.29, "c": 12.261, "beta": 115.32}, "sites": [["Ba", "2a", 0, 0, 0], ["Sr", "4i", 0.3302, 0, 0.1772], ["Sr", "4i", 0.3375, 0, 0.6563], ["Ca", "2c", 0, 0, 0.5]], "relaxed_in": "r²SCAN", "starting_structure": "a calculated one from the Alexandria database"}, "ground_state": {"method": "r²SCAN", "program": "dft", "energy_above_hull_meV_per_atom": 10}, "notes_on_the_results": {"notes": ["By their coarse meshes of k-points, the list's energies can be several meV off.", "Spins are opposed in all of the Ba–Sr1 pairs at 4.25 Å and in none of the Ba–Ba pairs at 4.29 Å. The spins form alternating (001) layers, 2.0 to 7.2 Å apart. DFT often gives a metal weak moments that the real one lacks, so this one's may not be real.", "This is the lowest state found from six collinear starts. The list's distances and energies, per magnetic atom, are from rougher runs with fewer k-points, on the structure relaxed from parallel spins. With the two compared states relaxed and with the full k-points, this state lies 33 meV per magnetic atom below parallel spins. Most of the moment lies outside the spheres of the atoms that count as magnetic, so these energies aren't couplings between those atoms' spins. The atoms that count as magnetic here are all of the Ba and half of the Sr."]}}